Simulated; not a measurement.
{"formula": "Ca2FeWO6", "space_group": "P-1", "property": "Bader charges", "method": {"name": "r²SCAN+U (U = 2.5 eV on Fe and 3 eV on W), with Bader's analysis of the density", "program": "our DFT code", "known_error": "In our tests on over 100 crystals, our DFT code's and VASP's mean charges of an element differed by 0.01 e in the median, and by about 0.3 e at most, in perchlorates, where our DFT code's match a calculation with all the electrons."}, "notes": ["A Bader charge is not an oxidation state: in a salt it's usually smaller, and in an alloy it also counts how the atoms share the space.", "Our own script averages the atoms' charges, and gives any maximum of the density on a bond between two like atoms of a non-metal or metalloid to those atoms.", "The values leave out spin–orbit coupling.", "The remaining notes are on the crystal's structure and ground state.", "In our tests on oxides, the gap in r²SCAN with a U missed measured ones by 0.5 eV on average, and was about as often too wide as too narrow.", "r²SCAN+U can choose the wrong magnetic order, or give one to a crystal that really has none."], "caution": "The crystal's structure or ground state is in some doubt; see the notes after the results.", "values": {"mean_charges_e": {"Ca": 1.62, "Fe": 1.51, "W": 3.18, "O": -1.32}, "mean_basin_volumes_Å3": {"Ca": 11.8, "Fe": 9.2, "W": 8.4, "O": 13.0}}, "structure": {"cell": {"a": 5.491, "b": 5.453, "c": 5.533, "alpha": 119.15, "beta": 91.33, "gamma": 118.81}, "sites": [["Ca", "2i", 0.2521, 0.5001, 0.7314], ["Fe", "1a", 0, 0, 0], ["W", "1f", 0.5, 0, 0.5], ["O", "2i", 0.1971, 0.8873, 0.6701], ["O", "2i", 0.2727, 0.5373, 0.1648], ["O", "2i", 0.3178, 0.1176, 0.3125]], "relaxed_in": "r²SCAN+U (U = 2.5 eV on Fe and 3 eV on W)", "starting_structure": "a calculated one from the Alexandria database"}, "ground_state": {"method": "r²SCAN+U", "program": "our DFT code", "energy_above_hull_meV_per_atom": 25, "magnetic_order": "antiferromagnetic"}, "notes_on_the_results": {"notes": ["The remaining notes are on the crystal's structure and ground state.", "The crystal lies 25 meV per atom above another structure of this formula, one from the Materials Project in space group P2_1/c.", "The lowest calculated mixture of competing phases rests on the fitted energy of Fe, with which that metal's compounds are usually off by 0.1 eV for each of its atoms, and seldom by over 0.3. Alloys and other metal-rich compounds of Fe are left out in r²SCAN+U, and one of them might lower the mixture."]}, "run_times": {"this_property": ["Our DFT code, r²SCAN+U single point with Bader charges (20 atoms, 196 k-points, spin-polarised): 62 s on 16 vCPUs (AMD EPYC)."]}}